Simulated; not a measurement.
{"series": "Gases splitting across Si–O in amorphous La₂Si₂O₇", "what_changes": "the gas", "about": "These values are gathered from the members' own records, and the series may have further members that aren't given here. A pair of members is compared in the methods that have both. The methods disagree on it if two put it in opposite orders, each by more than any stated margin, and it's otherwise too close to tell if one is within that margin. Signs are counted likewise. A percentage is null where the mean size is within the margin. Agreement between methods doesn't show that they're right.", "quantities": [{"quantity": "the lowest top over the free gas, in eV", "methods_and_checks": ["Plane-wave PAW DFT in VASP 6.6.1, at Γ, in periodic amorphous cells with no surface, which a learned potential quenched or annealed and DFT relaxed. The learned potential PET-MAD searched the bonds, and r²SCAN+rVV10 repeated a few. The other methods are single points at its structures. A molecule H–Y splits across a bond M–X, to give M–Y and X–H. It reacts, with no second one to help it, and energies have no zero-point term. A top is a path's highest saddle, and its barrier counts from the lowest minimum found before it, inside the film. A lowest value is among the few bonds that DFT repeated, and a typical one is a mean over about three near the potential's median. Energies over the free gas include the strain of making room in a cell of fixed volume, which a surface would spare, and which can outweigh the bonds' own energies in a dense film or for a large molecule. At a metal, Y usually ends among several cations, of which M is only one and needn't be the nearest, so a film's different bonds can give much the same products. In a silicate X may have no second Si, so that the reaction there cuts no bridge between two Si. These reactions missed our thin check against measurements: the lowest energies of reaction were about 1.1 eV (530%) too low, the measured ones lay between our lowest and typical ones, and one of three orders was wrong. In small molecules all four functionals put such tops about 0.2 eV (15%) under CCSD(T)'s, so their agreement doesn't bound the error. A typical value is also unsure by about 0.2 eV (11 to 27%), from the choice of bonds. In films with a metal, a harder search moved values by up to 0.4 eV (about half their size), and a large molecule's typical ones by far more."], "members": [{"member": "H₂", "note": "M and X stay bonded.", "r²SCAN+rVV10": 1.2, "r²SCAN": 1.34, "rev-vdW-DF2": 1.3, "PBE0-D3(BJ)": 1.07}, {"member": "NH₃", "note": "With the gas taken from the path's start, the film relaxes to a form 0.28 eV over its first, so energies over the bare film may be too high by as much, and the barrier off by as much.", "r²SCAN+rVV10": 0.39, "r²SCAN": 0.74, "rev-vdW-DF2": 0.5, "PBE0-D3(BJ)": 0.48}, {"member": "H₂O", "note": "M and X stay bonded.", "r²SCAN+rVV10": 0.0, "r²SCAN": 0.3, "rev-vdW-DF2": 0.14, "PBE0-D3(BJ)": 0.34}, {"member": "CH₃OH", "note": "Of the 5 bonds studied, the molecule splits at another bond first at 2.", "r²SCAN+rVV10": -0.08, "r²SCAN": 0.43, "rev-vdW-DF2": 0.08, "PBE0-D3(BJ)": 0.08}, {"member": "HF", "note": "Of the 6 bonds studied, the molecule splits at another bond first at 2. By the potential, the molecule splits at another bond first at 4 of 24 random bonds, so it may have easier ways to react. M and X stay bonded.", "r²SCAN+rVV10": -0.63, "r²SCAN": -0.43, "rev-vdW-DF2": -0.46, "PBE0-D3(BJ)": -0.45}, {"member": "H₂S", "note": "Of the 4 bonds studied, the molecule falls apart with no barrier once it's put there at 2. The lowest start with no barrier lies about 1.4 eV over the free gas, in r²SCAN+rVV10."}, {"member": "HCl", "note": "Of the 5 bonds studied, the molecule falls apart with no barrier once it's put there at 3 and splits at another bond first at 1. The lowest start with no barrier lies about 1.2 eV over the free gas, in r²SCAN+rVV10."}, {"member": "HBr", "note": "Of the 6 bonds studied, the molecule splits at another bond first at 4.", "r²SCAN+rVV10": 1.22, "r²SCAN": 1.67, "rev-vdW-DF2": 1.26, "PBE0-D3(BJ)": 1.15}], "agreement": {"margin": 0.1, "all methods": {"on_each_member's_sign": {"agree": 4, "disagree": 0, "too_close_to_tell": 2}, "on_each_pair's_order": {"agree": 13, "disagree": 1, "too_close_to_tell": 1}}, "r²SCAN against r²SCAN+rVV10": {"on_each_member's_sign": {"agree": 4, "disagree": 0, "too_close_to_tell": 2}, "on_each_pair's_order": {"agree": 13, "disagree": 0, "too_close_to_tell": 2}, "mean_difference": 0.325, "mean_absolute_difference_as_percent_of_the_mean_size": 55.4, "mean_absolute_difference_in_changes_between_members_as_percent_of_their_mean_size": 19.7}, "rev-vdW-DF2 against r²SCAN+rVV10": {"on_each_member's_sign": {"agree": 4, "disagree": 0, "too_close_to_tell": 2}, "on_each_pair's_order": {"agree": 13, "disagree": 0, "too_close_to_tell": 2}, "mean_difference": 0.12, "mean_absolute_difference_as_percent_of_the_mean_size": 20.5, "mean_absolute_difference_in_changes_between_members_as_percent_of_their_mean_size": 6.4}, "PBE0-D3(BJ) against r²SCAN+rVV10": {"on_each_member's_sign": {"agree": 4, "disagree": 0, "too_close_to_tell": 2}, "on_each_pair's_order": {"agree": 13, "disagree": 0, "too_close_to_tell": 2}, "mean_difference": 0.095, "mean_absolute_difference_as_percent_of_the_mean_size": 27.6, "mean_absolute_difference_in_changes_between_members_as_percent_of_their_mean_size": 23.5}}}, {"quantity": "the barrier at the bond with the lowest top, in eV", "methods_and_checks": ["Plane-wave PAW DFT in VASP 6.6.1, at Γ, in periodic amorphous cells with no surface, which a learned potential quenched or annealed and DFT relaxed. The learned potential PET-MAD searched the bonds, and r²SCAN+rVV10 repeated a few. The other methods are single points at its structures. A molecule H–Y splits across a bond M–X, to give M–Y and X–H. It reacts, with no second one to help it, and energies have no zero-point term. A top is a path's highest saddle, and its barrier counts from the lowest minimum found before it, inside the film. A lowest value is among the few bonds that DFT repeated, and a typical one is a mean over about three near the potential's median. Energies over the free gas include the strain of making room in a cell of fixed volume, which a surface would spare, and which can outweigh the bonds' own energies in a dense film or for a large molecule. At a metal, Y usually ends among several cations, of which M is only one and needn't be the nearest, so a film's different bonds can give much the same products. In a silicate X may have no second Si, so that the reaction there cuts no bridge between two Si. These reactions missed our thin check against measurements: the lowest energies of reaction were about 1.1 eV (530%) too low, the measured ones lay between our lowest and typical ones, and one of three orders was wrong. In small molecules all four functionals put such tops about 0.2 eV (15%) under CCSD(T)'s, so their agreement doesn't bound the error. A typical value is also unsure by about 0.2 eV (11 to 27%), from the choice of bonds. In films with a metal, a harder search moved values by up to 0.4 eV (about half their size), and a large molecule's typical ones by far more."], "members": [{"member": "H₂", "note": "M and X stay bonded.", "r²SCAN+rVV10": 1.3, "r²SCAN": 1.31, "rev-vdW-DF2": 1.33, "PBE0-D3(BJ)": 1.17}, {"member": "NH₃", "note": "With the gas taken from the path's start, the film relaxes to a form 0.28 eV over its first, so energies over the bare film may be too high by as much, and the barrier off by as much.", "r²SCAN+rVV10": 0.93, "r²SCAN": 0.94, "rev-vdW-DF2": 0.89, "PBE0-D3(BJ)": 0.94}, {"member": "H₂O", "note": "M and X stay bonded.", "r²SCAN+rVV10": 0.49, "r²SCAN": 0.5, "rev-vdW-DF2": 0.43, "PBE0-D3(BJ)": 0.55}, {"member": "CH₃OH", "note": "Of the 5 bonds studied, the molecule splits at another bond first at 2.", "r²SCAN+rVV10": 1.02, "r²SCAN": 1.03, "rev-vdW-DF2": 0.96, "PBE0-D3(BJ)": 1.09}, {"member": "HF", "note": "Of the 6 bonds studied, the molecule splits at another bond first at 2. By the potential, the molecule splits at another bond first at 4 of 24 random bonds, so it may have easier ways to react. M and X stay bonded.", "r²SCAN+rVV10": 0.02, "r²SCAN": 0.02, "rev-vdW-DF2": 0.01, "PBE0-D3(BJ)": 0.04}, {"member": "H₂S", "note": "Of the 4 bonds studied, the molecule falls apart with no barrier once it's put there at 2."}, {"member": "HCl", "note": "Of the 5 bonds studied, the molecule falls apart with no barrier once it's put there at 3 and splits at another bond first at 1."}, {"member": "HBr", "note": "Of the 6 bonds studied, the molecule splits at another bond first at 4. It counts from a minimum at which the reaction has already begun.", "r²SCAN+rVV10": 0.45, "r²SCAN": 0.45, "rev-vdW-DF2": 0.35, "PBE0-D3(BJ)": 0.41}], "agreement": {"margin": 0.1, "all methods": {"on_each_member's_sign": {"agree": 5, "disagree": 0, "too_close_to_tell": 1}, "on_each_pair's_order": {"agree": 12, "disagree": 0, "too_close_to_tell": 3}}, "r²SCAN against r²SCAN+rVV10": {"on_each_member's_sign": {"agree": 5, "disagree": 0, "too_close_to_tell": 1}, "on_each_pair's_order": {"agree": 13, "disagree": 0, "too_close_to_tell": 2}, "mean_difference": 0.00667, "mean_absolute_difference_as_percent_of_the_mean_size": 1.0, "mean_absolute_difference_in_changes_between_members_as_percent_of_their_mean_size": 0.9}, "rev-vdW-DF2 against r²SCAN+rVV10": {"on_each_member's_sign": {"agree": 5, "disagree": 0, "too_close_to_tell": 1}, "on_each_pair's_order": {"agree": 13, "disagree": 0, "too_close_to_tell": 2}, "mean_difference": -0.04, "mean_absolute_difference_as_percent_of_the_mean_size": 7.1, "mean_absolute_difference_in_changes_between_members_as_percent_of_their_mean_size": 9.6}, "PBE0-D3(BJ) against r²SCAN+rVV10": {"on_each_member's_sign": {"agree": 5, "disagree": 0, "too_close_to_tell": 1}, "on_each_pair's_order": {"agree": 12, "disagree": 0, "too_close_to_tell": 3}, "mean_difference": -0.00167, "mean_absolute_difference_as_percent_of_the_mean_size": 7.8, "mean_absolute_difference_in_changes_between_members_as_percent_of_their_mean_size": 15.3}}}, {"quantity": "the lowest energy of reaction, in eV", "methods_and_checks": ["Plane-wave PAW DFT in VASP 6.6.1, at Γ, in periodic amorphous cells with no surface, which a learned potential quenched or annealed and DFT relaxed. The learned potential PET-MAD searched the bonds, and r²SCAN+rVV10 repeated a few. The other methods are single points at its structures. A molecule H–Y splits across a bond M–X, to give M–Y and X–H. It reacts, with no second one to help it, and energies have no zero-point term. A top is a path's highest saddle, and its barrier counts from the lowest minimum found before it, inside the film. A lowest value is among the few bonds that DFT repeated, and a typical one is a mean over about three near the potential's median. Energies over the free gas include the strain of making room in a cell of fixed volume, which a surface would spare, and which can outweigh the bonds' own energies in a dense film or for a large molecule. At a metal, Y usually ends among several cations, of which M is only one and needn't be the nearest, so a film's different bonds can give much the same products. In a silicate X may have no second Si, so that the reaction there cuts no bridge between two Si. These reactions missed our thin check against measurements: the lowest energies of reaction were about 1.1 eV (530%) too low, the measured ones lay between our lowest and typical ones, and one of three orders was wrong. In small molecules all four functionals put such tops about 0.2 eV (15%) under CCSD(T)'s, so their agreement doesn't bound the error. A typical value is also unsure by about 0.2 eV (11 to 27%), from the choice of bonds. In films with a metal, a harder search moved values by up to 0.4 eV (about half their size), and a large molecule's typical ones by far more."], "members": [{"member": "H₂", "r²SCAN+rVV10": 0.36, "r²SCAN": 0.5, "rev-vdW-DF2": 0.38, "PBE0-D3(BJ)": 0.38}, {"member": "NH₃", "r²SCAN+rVV10": -0.31, "r²SCAN": 0.01, "rev-vdW-DF2": -0.13, "PBE0-D3(BJ)": -0.32}, {"member": "H₂O", "r²SCAN+rVV10": -1.39, "r²SCAN": -1.13, "rev-vdW-DF2": -1.16, "PBE0-D3(BJ)": -1.24}, {"member": "CH₃OH", "note": "With the gas taken from the path's start, the film relaxes to a form 0.27 eV over its first, so energies over the bare film may be too high by as much, and the barrier off by as much.", "r²SCAN+rVV10": -0.87, "r²SCAN": -0.34, "rev-vdW-DF2": -0.62, "PBE0-D3(BJ)": -0.75}, {"member": "HF", "r²SCAN+rVV10": -1.39, "r²SCAN": -1.17, "rev-vdW-DF2": -1.18, "PBE0-D3(BJ)": -1.13}, {"member": "H₂S", "note": "M and X stay bonded.", "r²SCAN+rVV10": 0.59, "r²SCAN": 1.03, "rev-vdW-DF2": 0.63, "PBE0-D3(BJ)": 0.41}, {"member": "HCl", "note": "With the gas taken from the path's start, the film relaxes to a form 0.98 eV over its first, so energies over the bare film may be too high by as much.", "r²SCAN+rVV10": -0.06, "r²SCAN": 0.29, "rev-vdW-DF2": 0.07, "PBE0-D3(BJ)": -0.09}, {"member": "HBr", "r²SCAN+rVV10": -0.57, "r²SCAN": -0.15, "rev-vdW-DF2": -0.48, "PBE0-D3(BJ)": -0.61}], "agreement": {"margin": 0.1, "all methods": {"on_each_member's_sign": {"agree": 6, "disagree": 0, "too_close_to_tell": 2}, "on_each_pair's_order": {"agree": 26, "disagree": 0, "too_close_to_tell": 2}}, "r²SCAN against r²SCAN+rVV10": {"on_each_member's_sign": {"agree": 6, "disagree": 0, "too_close_to_tell": 2}, "on_each_pair's_order": {"agree": 27, "disagree": 0, "too_close_to_tell": 1}, "mean_difference": 0.335, "mean_absolute_difference_as_percent_of_the_mean_size": 48.4, "mean_absolute_difference_in_changes_between_members_as_percent_of_their_mean_size": 17.2}, "rev-vdW-DF2 against r²SCAN+rVV10": {"on_each_member's_sign": {"agree": 7, "disagree": 0, "too_close_to_tell": 1}, "on_each_pair's_order": {"agree": 27, "disagree": 0, "too_close_to_tell": 1}, "mean_difference": 0.144, "mean_absolute_difference_as_percent_of_the_mean_size": 20.8, "mean_absolute_difference_in_changes_between_members_as_percent_of_their_mean_size": 11.7}, "PBE0-D3(BJ) against r²SCAN+rVV10": {"on_each_member's_sign": {"agree": 7, "disagree": 0, "too_close_to_tell": 1}, "on_each_pair's_order": {"agree": 26, "disagree": 0, "too_close_to_tell": 2}, "mean_difference": 0.0362, "mean_absolute_difference_as_percent_of_the_mean_size": 14.6, "mean_absolute_difference_in_changes_between_members_as_percent_of_their_mean_size": 17.8}}}, {"quantity": "a typical top over the free gas, in eV", "methods_and_checks": ["Plane-wave PAW DFT in VASP 6.6.1, at Γ, in periodic amorphous cells with no surface, which a learned potential quenched or annealed and DFT relaxed. The learned potential PET-MAD searched the bonds, and r²SCAN+rVV10 repeated a few. The other methods are single points at its structures. A molecule H–Y splits across a bond M–X, to give M–Y and X–H. It reacts, with no second one to help it, and energies have no zero-point term. A top is a path's highest saddle, and its barrier counts from the lowest minimum found before it, inside the film. A lowest value is among the few bonds that DFT repeated, and a typical one is a mean over about three near the potential's median. Energies over the free gas include the strain of making room in a cell of fixed volume, which a surface would spare, and which can outweigh the bonds' own energies in a dense film or for a large molecule. At a metal, Y usually ends among several cations, of which M is only one and needn't be the nearest, so a film's different bonds can give much the same products. In a silicate X may have no second Si, so that the reaction there cuts no bridge between two Si. These reactions missed our thin check against measurements: the lowest energies of reaction were about 1.1 eV (530%) too low, the measured ones lay between our lowest and typical ones, and one of three orders was wrong. In small molecules all four functionals put such tops about 0.2 eV (15%) under CCSD(T)'s, so their agreement doesn't bound the error. A typical value is also unsure by about 0.2 eV (11 to 27%), from the choice of bonds. In films with a metal, a harder search moved values by up to 0.4 eV (about half their size), and a large molecule's typical ones by far more."], "members": [{"member": "H₂", "note": "It's over 3 bonds. M and X stay bonded at 2 of them.", "r²SCAN+rVV10": 2.51, "r²SCAN": 2.64, "rev-vdW-DF2": 2.49, "PBE0-D3(BJ)": 2.41}, {"member": "NH₃", "note": "It's over 2 bonds. M and X stay bonded at 1 of them. A doubt at one of them: With the gas taken from the path's start, the film relaxes to a form 0.42 eV over its first, so energies over the bare film may be too high by as much, and the barrier off by as much. The path's stretches weren't all joined by saddles' own descents, so it may have a further hump.", "r²SCAN+rVV10": 2.09, "r²SCAN": 2.42, "rev-vdW-DF2": 2.16, "PBE0-D3(BJ)": 2.17}, {"member": "H₂O", "note": "It's over 3 bonds. M and X stay bonded at 1 of them. A doubt at one of them: The path's stretches weren't all joined by saddles' own descents, so it may have a further hump. A doubt at one of them: The path's stretches weren't all joined by saddles' own descents, so it may have a further hump. The path's own end is only 0.12 eV under its top, so the way on to the products' lowest form may pass higher.", "r²SCAN+rVV10": 1.03, "r²SCAN": 1.31, "rev-vdW-DF2": 1.08, "PBE0-D3(BJ)": 1.21}, {"member": "CH₃OH", "note": "Of the 3 typical bonds studied, the molecule splits at another bond first at 2."}, {"member": "HF", "note": "It's over 2 bonds. The potential found a path of this reaction's own at only 9 of 24 random bonds. Of the 3 typical bonds studied, the molecule splits at another bond first at 1. M and X stay bonded at 2 of them.", "r²SCAN+rVV10": 0.55, "r²SCAN": 0.76, "rev-vdW-DF2": 0.7, "PBE0-D3(BJ)": 0.79}, {"member": "H₂S", "note": "It's over 1 bond. The potential found a path of this reaction's own at only 2 of 24 random bonds. The path's stretches weren't all joined by saddles' own descents, so it may have a further hump.", "r²SCAN+rVV10": 2.42, "r²SCAN": 2.84, "rev-vdW-DF2": 2.41, "PBE0-D3(BJ)": 2.2}, {"member": "HCl", "note": "Of the 2 typical bonds studied, the molecule splits at another bond first at 1."}, {"member": "HBr", "note": "Of the 2 typical bonds studied, the molecule splits at another bond first at 1."}], "agreement": {"margin": 0.1, "all methods": {"on_each_member's_sign": {"agree": 5, "disagree": 0}, "on_each_pair's_order": {"agree": 8, "disagree": 1, "too_close_to_tell": 1}}, "r²SCAN against r²SCAN+rVV10": {"on_each_member's_sign": {"agree": 5, "disagree": 0}, "on_each_pair's_order": {"agree": 9, "disagree": 0, "too_close_to_tell": 1}, "mean_difference": 0.274, "mean_absolute_difference_as_percent_of_the_mean_size": 15.9, "mean_absolute_difference_in_changes_between_members_as_percent_of_their_mean_size": 13.2}, "rev-vdW-DF2 against r²SCAN+rVV10": {"on_each_member's_sign": {"agree": 5, "disagree": 0}, "on_each_pair's_order": {"agree": 9, "disagree": 0, "too_close_to_tell": 1}, "mean_difference": 0.048, "mean_absolute_difference_as_percent_of_the_mean_size": 3.5, "mean_absolute_difference_in_changes_between_members_as_percent_of_their_mean_size": 7.9}, "PBE0-D3(BJ) against r²SCAN+rVV10": {"on_each_member's_sign": {"agree": 5, "disagree": 0}, "on_each_pair's_order": {"agree": 8, "disagree": 0, "too_close_to_tell": 2}, "mean_difference": 0.036, "mean_absolute_difference_as_percent_of_the_mean_size": 9.5, "mean_absolute_difference_in_changes_between_members_as_percent_of_their_mean_size": 22.6}}}, {"quantity": "a typical barrier, in eV", "methods_and_checks": ["Plane-wave PAW DFT in VASP 6.6.1, at Γ, in periodic amorphous cells with no surface, which a learned potential quenched or annealed and DFT relaxed. The learned potential PET-MAD searched the bonds, and r²SCAN+rVV10 repeated a few. The other methods are single points at its structures. A molecule H–Y splits across a bond M–X, to give M–Y and X–H. It reacts, with no second one to help it, and energies have no zero-point term. A top is a path's highest saddle, and its barrier counts from the lowest minimum found before it, inside the film. A lowest value is among the few bonds that DFT repeated, and a typical one is a mean over about three near the potential's median. Energies over the free gas include the strain of making room in a cell of fixed volume, which a surface would spare, and which can outweigh the bonds' own energies in a dense film or for a large molecule. At a metal, Y usually ends among several cations, of which M is only one and needn't be the nearest, so a film's different bonds can give much the same products. In a silicate X may have no second Si, so that the reaction there cuts no bridge between two Si. These reactions missed our thin check against measurements: the lowest energies of reaction were about 1.1 eV (530%) too low, the measured ones lay between our lowest and typical ones, and one of three orders was wrong. In small molecules all four functionals put such tops about 0.2 eV (15%) under CCSD(T)'s, so their agreement doesn't bound the error. A typical value is also unsure by about 0.2 eV (11 to 27%), from the choice of bonds. In films with a metal, a harder search moved values by up to 0.4 eV (about half their size), and a large molecule's typical ones by far more."], "members": [{"member": "H₂", "note": "It's over 3 bonds. M and X stay bonded at 2 of them.", "r²SCAN+rVV10": 2.05, "r²SCAN": 2.06, "rev-vdW-DF2": 1.96, "PBE0-D3(BJ)": 1.98}, {"member": "NH₃", "note": "It's over 2 bonds. M and X stay bonded at 1 of them. A doubt at one of them: With the gas taken from the path's start, the film relaxes to a form 0.42 eV over its first, so energies over the bare film may be too high by as much, and the barrier off by as much. The path's stretches weren't all joined by saddles' own descents, so it may have a further hump.", "r²SCAN+rVV10": 1.82, "r²SCAN": 1.84, "rev-vdW-DF2": 1.71, "PBE0-D3(BJ)": 1.88}, {"member": "H₂O", "note": "It's over 3 bonds. M and X stay bonded at 1 of them. A doubt at one of them: The path's stretches weren't all joined by saddles' own descents, so it may have a further hump. A doubt at one of them: The path's stretches weren't all joined by saddles' own descents, so it may have a further hump. The path's own end is only 0.12 eV under its top, so the way on to the products' lowest form may pass higher.", "r²SCAN": 1.75, "rev-vdW-DF2": 1.58, "PBE0-D3(BJ)": 1.81}, {"member": "CH₃OH", "note": "Of the 3 typical bonds studied, the molecule splits at another bond first at 2."}, {"member": "HF", "note": "It's over 2 bonds. The potential found a path of this reaction's own at only 9 of 24 random bonds. Of the 3 typical bonds studied, the molecule splits at another bond first at 1. M and X stay bonded at 2 of them.", "r²SCAN+rVV10": 0.98, "r²SCAN": 1.0, "rev-vdW-DF2": 0.93, "PBE0-D3(BJ)": 1.07}, {"member": "H₂S", "note": "It's over 1 bond. The potential found a path of this reaction's own at only 2 of 24 random bonds. The path's stretches weren't all joined by saddles' own descents, so it may have a further hump.", "r²SCAN+rVV10": 1.01, "r²SCAN": 1.04, "rev-vdW-DF2": 0.85, "PBE0-D3(BJ)": 1.06}, {"member": "HCl", "note": "Of the 2 typical bonds studied, the molecule splits at another bond first at 1."}, {"member": "HBr", "note": "Of the 2 typical bonds studied, the molecule splits at another bond first at 1."}]}, {"quantity": "a typical energy of reaction, in eV", "methods_and_checks": ["Plane-wave PAW DFT in VASP 6.6.1, at Γ, in periodic amorphous cells with no surface, which a learned potential quenched or annealed and DFT relaxed. The learned potential PET-MAD searched the bonds, and r²SCAN+rVV10 repeated a few. The other methods are single points at its structures. A molecule H–Y splits across a bond M–X, to give M–Y and X–H. It reacts, with no second one to help it, and energies have no zero-point term. A top is a path's highest saddle, and its barrier counts from the lowest minimum found before it, inside the film. A lowest value is among the few bonds that DFT repeated, and a typical one is a mean over about three near the potential's median. Energies over the free gas include the strain of making room in a cell of fixed volume, which a surface would spare, and which can outweigh the bonds' own energies in a dense film or for a large molecule. At a metal, Y usually ends among several cations, of which M is only one and needn't be the nearest, so a film's different bonds can give much the same products. In a silicate X may have no second Si, so that the reaction there cuts no bridge between two Si. These reactions missed our thin check against measurements: the lowest energies of reaction were about 1.1 eV (530%) too low, the measured ones lay between our lowest and typical ones, and one of three orders was wrong. In small molecules all four functionals put such tops about 0.2 eV (15%) under CCSD(T)'s, so their agreement doesn't bound the error. A typical value is also unsure by about 0.2 eV (11 to 27%), from the choice of bonds. In films with a metal, a harder search moved values by up to 0.4 eV (about half their size), and a large molecule's typical ones by far more."], "members": [{"member": "H₂", "note": "It's over 3 bonds. M and X stay bonded at 2 of them.", "r²SCAN+rVV10": 1.57, "r²SCAN": 1.69, "rev-vdW-DF2": 1.53, "PBE0-D3(BJ)": 1.45}, {"member": "NH₃", "note": "It's over 2 bonds. M and X stay bonded at 1 of them. A doubt at one of them: With the gas taken from the path's start, the film relaxes to a form 0.42 eV over its first, so energies over the bare film may be too high by as much, and the barrier off by as much.", "r²SCAN+rVV10": 0.94, "r²SCAN": 1.29, "rev-vdW-DF2": 1.01, "PBE0-D3(BJ)": 1.07}, {"member": "H₂O", "note": "It's over 3 bonds. M and X stay bonded at 1 of them.", "r²SCAN+rVV10": 0.28, "r²SCAN": 0.54, "rev-vdW-DF2": 0.43, "PBE0-D3(BJ)": 0.39}, {"member": "CH₃OH", "note": "It's over 3 bonds.", "r²SCAN+rVV10": 1.2, "r²SCAN": 1.69, "rev-vdW-DF2": 1.44, "PBE0-D3(BJ)": 1.15}, {"member": "HF", "note": "It's over 3 bonds. The potential found a path of this reaction's own at only 9 of 24 random bonds. M and X stay bonded at 2 of them.", "r²SCAN+rVV10": 0.15, "r²SCAN": 0.35, "rev-vdW-DF2": 0.33, "PBE0-D3(BJ)": 0.37}, {"member": "H₂S", "note": "It's over 1 bond. The potential found a path of this reaction's own at only 2 of 24 random bonds.", "r²SCAN": 2.11, "rev-vdW-DF2": 1.86, "PBE0-D3(BJ)": 1.4}, {"member": "HCl", "note": "It's over 2 bonds. The potential found a path of this reaction's own at only 2 of 24 random bonds. A doubt at one of them: With the gas taken from the path's start, the film relaxes to a form 0.27 eV over its first, so energies over the bare film may be too high by as much, and the barrier off by as much.", "r²SCAN+rVV10": 1.94, "r²SCAN": 2.33, "rev-vdW-DF2": 2.07, "PBE0-D3(BJ)": 1.94}, {"member": "HBr", "note": "It's over 2 bonds. The potential found a path of this reaction's own at only 1 of 24 random bonds.", "r²SCAN+rVV10": 0.9, "r²SCAN": 1.33, "rev-vdW-DF2": 0.97, "PBE0-D3(BJ)": 0.78}]}]}